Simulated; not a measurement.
{"formula": "EuMgZnAs2", "space_group": "P3m1", "property": "relaxed structure and formation energy", "method": {"name": "r²SCAN", "program": "dft", "known_error": "On compounds other than oxides and halides in our tests, it missed measured formation enthalpies by 0.06 eV per atom and volumes by 1.6% on average. Its competing phases and elements may have used any of our builds. Put on one zero, their energies agreed within 0.13 meV per atom in nine of ten, but about one magnetic run in fifty ended in another state."}, "notes": ["A learned potential took the relaxation's first steps, and DFT finished it. No distortion of lower symmetry was looked for, except any that an order of spins or orbitals brings, so the crystal may be unstable against one.", "The hull is built from a list of measured and predicted phases of these elements, in the same method. Most of those were relaxed by a learned potential and then loosely by DFT, which in a few left the potential's cell as it was.", "A label such as As1 counts that element's sites, in the structure's order.", "Our list of phases has no other structure of this formula, so none was compared.", "r²SCAN can make the volume of a compound of divalent Eu 5% too small.", "r²SCAN can choose the wrong magnetic order in a metal."], "caution": "Some of these results are doubtful; see the notes after them.", "structure": {"cell": {"a": 4.29, "c": 7.171}, "sites": [["Eu", "1a", 0, 0, 0], ["Mg", "1b", "1/3", "2/3", 0.378], ["Zn", "1c", "2/3", "1/3", 0.6334], ["As", "1b", "1/3", "2/3", 0.7445], ["As", "1c", "2/3", "1/3", 0.2648]], "relaxed_in": "r²SCAN", "before_relaxation": {"source": "a calculated one from the Open Quantum Materials Database", "space_group": "P3m1", "cell": {"a": 4.305, "c": 7.173}, "sites": [["Eu", "1a", 0, 0, 0], ["Mg", "1b", "1/3", "2/3", 0.3769], ["Zn", "1c", "2/3", "1/3", 0.6364], ["As", "1b", "1/3", "2/3", 0.7481], ["As", "1c", "2/3", "1/3", 0.2619]]}}, "values": {"formation_energy_eV_per_atom": -0.989, "energy_above_hull_meV_per_atom": 0, "cohesive_energy_eV_per_atom": 3.21, "band_gap_eV": 0.0, "states_at_fermi_level_per_eV_per_atom": 0.07, "unenhanced_sommerfeld_coefficient_mJ_per_K2_per_mol_of_atoms": 0.16, "density_g_per_cm3": 5.69, "volume_Å3_per_atom": 22.86, "magnetic_order": "ferromagnetic", "kind_of_order_is_decided_in_this_method": false, "net_moment_μB_per_formula_unit": 7.0, "dimensions_of_bonding": 3, "is_polar": true, "nearest_neighbours_Å": {"Zn–As": 2.6, "Mg–As": 2.61, "Eu–As": 3.08}, "neighbours": {"Eu": "6 As (3 at 3.08 and 3 at 3.12 Å) and 3 Zn at 3.61 Å [EuAs₆ octahedron]", "Mg": "4 As (3 at 2.61 and 1 at 2.63 Å) and 3 Zn at 3.08 Å [MgAs₄ tetrahedron]", "Zn": "4 As (3 at 2.60 and 1 at 2.64 Å), 3 Mg at 3.08 Å and 3 Eu at 3.61 Å [ZnAs₄ tetrahedron]", "As1": "3 Zn at 2.60 Å, 1 Mg at 2.63 Å and 3 Eu at 3.08 Å", "As2": "3 Mg at 2.61 Å, 1 Zn at 2.64 Å and 3 Eu at 3.12 Å"}, "shortest_distances_of_other_pairs_Å": {"Eu–Mg": 3.67}, "lowest_mixture_of_other_formulas": [{"formula": "EuMg2As2", "space_group": "P-3m1", "share_of_atoms": 0.5, "formation_energy_eV_per_atom": -1.151, "structure_is_from": "the Materials Project"}, {"formula": "EuZn2As2", "space_group": "P-3m1", "share_of_atoms": 0.5, "formation_energy_eV_per_atom": -0.823, "structure_is_from": "the Materials Project"}], "energy_above_that_mixture_meV_per_atom": -2}, "notes_on_the_results": {"notes": ["The states at the Fermi level are averaged over about 0.1 eV. Its bands overlap so little that this average may be what gives it most of them, so they and the Sommerfeld coefficient are only rough.", "Through its 6 As, Eu shares edges with 6 Eu, 3 Mg and 3 Zn, and corners with 6 Mg and 6 Zn. Through its 4 As, Mg shares edges with 3 Eu and 3 Zn, and corners with 6 Eu and 6 Mg (Mg–As–Mg 111°). Through its 4 As, Zn shares edges with 3 Eu and 3 Mg, and corners with 6 Eu and 6 Zn (Zn–As–Zn 111°).", "The formation energy is relative to distorted bcc Eu (antiferromagnetic in r²SCAN), hcp Mg, hcp Zn and black As (not its usual form).", "The relaxed crystal is itself among the listed phases, one from OQMD.", "The magnetic order is undecided, since the lowest states are too close to rank with confidence.", "It has no gap, as the valence and conduction bands overlap, by at least 0.07 eV. r²SCAN puts europium's filled 4f states too high, which often closes a gap, and then makes its magnetic order unreliable. In that functional the crystal's electrons nearly fill whole bands, so the real one may well be a semiconductor."]}, "run_times": {"relaxation_and_ground_state": ["The learned potential PET-OMat, first guess at the structure, which DFT may not use (5 atoms): 8 s on 4 vCPUs (Intel Xeon).", "r²SCAN single point, 6 runs (spin-polarised): from 13 s (5 atoms, 108 k-points) to 58 s (5 atoms, 1,176 k-points) on 4 vCPUs (Intel Xeon), summing to 3.2 min.", "r²SCAN single point, 6 runs (spin-polarised): from 15 s to 65 s (both of those: 20 atoms, 144 k-points, light settings) on 16 vCPUs, summing to 3.4 min.", "r²SCAN relaxation (5 atoms, 450 k-points, spin-polarised, 5 steps): 16 s on 16 vCPUs (Intel Xeon).", "r²SCAN single point with band energies, 2 runs (5 atoms, 1,176 k-points, spin-polarised): 17 s (bands at 776 k-points) and 26 s (bands at 237 k-points) on 16 vCPUs.", "r²SCAN single point with band energies (5 atoms, 1,176 k-points, bands at 11 k-points, spin-polarised): 53 s on 4 vCPUs (Intel Xeon).", "Together these used 87 vCPU-minutes."]}}